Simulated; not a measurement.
{"formula": "BaCuPuS3", "space_group": "Cmcm", "property": "electric field gradients and quadrupole couplings", "method": {"name": "r²SCAN", "program": "dft", "known_error": "In our tests on 74 crystals, none a known magnet or with a U, 83 quadrupole couplings lay typically 10% from the measured ones, but small ones can be far off, and in four salts with nearly degenerate d orbitals Fe's Mössbauer splittings were mostly 1.6 to 3 times too large."}, "notes": ["The gradients are for atoms at rest. Vzz is the tensor's principal value of largest size. A coupling is the size of eQVzz/h, for the isotope's tabulated quadrupole moment Q (Stone, IAEA, INDC(NDS)-0833, 2021). A site's number counts its element's sites in the structure's order.", "Spin–orbit coupling is left out, which can move the gradients at and beside Pu. In our tests it moved some heavy elements' by next to nothing, and Bi's in Bi₂Se₃ by over half.", "The gradients are those of the magnetic state, whose order, uneven filling of the orbitals or slight distortion can give a site a gradient or an asymmetry that the structure's symmetry forbids. Where it makes a site's atoms differ, the largest is given. An NQR line leaves out the hyperfine field of that order, which would split it.", "The remaining notes are on the crystal's structure and ground state.", "A partly filled 5f shell has several states in r²SCAN, and a calculation can end in one that is up to 0.1 eV per atom above the lowest, with another gap and another ranking of the magnetic orders.", "r²SCAN puts the filled 5f levels of plutonium too high and the empty ones too low, so the real gap may be much wider than r²SCAN's.", "With spin–orbit coupling a gap in r²SCAN is usually too narrow, so it needn't be nearer the real one than the gap without.", "r²SCAN can choose the wrong magnetic order, or give one to a crystal that really has none."], "caution": "Some of these results are doubtful; see the notes after them.", "values": {"sites": {"Ba": {"Vzz_1e21_V_per_m2": 2.77, "asymmetry": 0.58, "isotope": "137Ba", "quadrupole_coupling_size_MHz": 15.8, "highest_NQR_line_MHz": 8.35}, "Cu": {"Vzz_1e21_V_per_m2": -1.7, "asymmetry": 0.44, "Vzz_axis": "along c", "isotope": "63Cu", "quadrupole_coupling_size_MHz": 9.07, "highest_NQR_line_MHz": 4.68}, "Pu": {"Vzz_1e21_V_per_m2": null}, "S1": {"Vzz_1e21_V_per_m2": 5.57, "asymmetry": 1.0, "isotope": "33S", "quadrupole_coupling_size_MHz": 9.34, "highest_NQR_line_MHz": 5.39}, "S2": {"Vzz_1e21_V_per_m2": 4.48, "asymmetry": 0.06, "isotope": "33S", "quadrupole_coupling_size_MHz": 7.53, "highest_NQR_line_MHz": 3.76}}}, "structure": {"cell": {"a": 4.07, "b": 13.524, "c": 10.469}, "sites": [["Ba", "4c", 0, 0.2556, 0.25], ["Cu", "4c", 0, 0.5323, 0.25], ["Pu", "4a", 0, 0, 0], ["S", "4c", 0, 0.9335, 0.25], ["S", "8f", 0, 0.3679, 0.5696]], "relaxed_in": "r²SCAN", "starting_structure": "a calculated one from the Alexandria database"}, "ground_state": {"method": "r²SCAN", "program": "dft", "energy_above_hull_meV_per_atom": 0, "magnetic_order": "ferromagnetic", "kind_of_order_is_decided_in_this_method": false}, "notes_on_the_results": {"notes": ["In 10²¹ V/m², Vzz comes out as +7.67 (asymmetry 0.03) at Pu. That isn't given as a value, since the f shell may be partly filled, and this calculation can't be relied on for which of its orbitals are filled.", "By Löwdin's projections, Cu's d orbitals hold 9.76 electrons, and dxy + dx²−y² − (dxz + dyz)/2 − dz² is +0.03, with z along the axis of Vzz. These counts move charge from anions to cations, so they compare only between sites with like neighbours, and to about 0.03 electron. A positive imbalance makes Vzz more positive, but uneven p orbitals, which aren't counted, often outweigh it.", "Where the asymmetry is near 1, Vzz's sign and axis say little.", "The remaining notes are on the crystal's structure and ground state.", "The ground state's moments on plutonium are the spins alone, without the orbital moments that spin–orbit coupling brings. The real moments on plutonium, and their order, may be quite different, or they may vanish.", "The magnetic order is undecided, since the lowest states are too close to rank with confidence.", "The gap depends on the order: in r²SCAN and on the same k-points, another state, with opposed spins and no net moment, has a gap that is 0.06 eV wider."]}, "run_times": {"this_property": ["r²SCAN single point with electric field gradients (12 atoms, 144 k-points, spin-polarised): 67 s on 16 vCPUs (Intel Xeon).", "r²SCAN single point (12 atoms, 144 k-points, spin-polarised): 55 s on 16 vCPUs (Intel Xeon).", "Together these used 33 vCPU-minutes."]}}